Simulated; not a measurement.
{"material": "amorphous Si₅₂N₃₈O₁₀ at 2.454 g/cm³", "nominal_atomic_percent": {"N": 38.0, "O": 10.0, "Si": 52.0}, "how_its_cells_were_made": "Learned potentials (NEPs) cooled 6 melts of about 100 atoms (starting temperature 3700 to 4300 K) at 6.6 to 28 K/ps, at the stated density. Of several coolings of each, the amorphous one of lowest energy was annealed by the learned potential PET-MAD. The amorphous ones were 5 from NEP89 and 1 from the NEP fitted to PBEsol. VASP, in r²SCAN+rVV10 without spin, then relaxed each glass's atoms at 0 K. Springs hindered gas molecules from forming while it was hot. The density is an input. So fast a quench leaves far more dangling bonds than a real film has, and the composition may really crystallise or unmix.", "cell": "Number 5 of 6. One cell's values scatter about the glass's.", "atoms_in_the_cell": {"N": 38, "O": 10, "Si": 52}, "structure": {"method": "A learned potential's quench, last relaxed in r²SCAN+rVV10 by our DFT code.", "cubic_cell_side_angstrom": 11.336, "positions_angstrom": {"N": [[7.48, 3.69, 5.61], [6.57, 5.58, 10.32], [5.64, 3.37, 0.63], [0.0, 0.9, 0.36], [9.47, 5.42, 10.56], [9.06, 9.2, 9.28], [9.23, 0.74, 9.74], [7.09, 3.15, 2.88], [9.49, 10.1, 0.67], [8.9, 8.36, 6.64], [3.83, 5.68, 9.95], [11.13, 9.73, 7.56], [9.38, 5.73, 5.75], [5.26, 7.55, 8.45], [10.49, 6.72, 8.35], [10.86, 11.31, 2.9], [5.51, 0.8, 1.84], [7.81, 3.08, 10.27], [5.22, 7.77, 0.11], [3.16, 5.4, 1.16], [7.99, 1.23, 1.0], [0.69, 0.92, 8.77], [8.88, 4.27, 8.1], [0.88, 9.59, 1.25], [8.16, 10.55, 3.08], [5.17, 3.34, 9.14], [9.03, 1.56, 4.57], [10.85, 7.87, 10.88], [6.72, 6.56, 6.24], [1.36, 3.33, 0.87], [2.18, 3.32, 9.42], [2.48, 7.9, 11.07], [9.85, 10.28, 5.18], [8.07, 7.69, 0.13], [6.31, 0.64, 10.37], [0.98, 5.56, 10.53], [10.78, 3.08, 10.06], [6.77, 10.0, 0.75]], "O": [[3.43, 9.04, 1.99], [5.71, 10.11, 3.87], [7.8, 5.3, 1.34], [7.38, 5.66, 3.82], [6.8, 8.12, 2.56], [6.33, 1.28, 4.49], [2.47, 10.32, 7.87], [4.21, 10.31, 11.25], [1.0, 9.91, 9.98], [3.88, 0.59, 3.87]], "Si": [[8.01, 6.01, 11.23], [9.33, 8.75, 10.92], [1.23, 0.43, 3.33], [10.86, 1.33, 10.05], [10.96, 10.76, 1.26], [10.84, 6.38, 10.07], [6.68, 8.33, 0.92], [3.83, 8.77, 0.43], [9.82, 1.86, 6.15], [2.58, 6.17, 11.02], [7.51, 2.44, 4.38], [6.82, 4.84, 2.55], [9.54, 8.58, 5.01], [5.56, 11.14, 0.37], [3.43, 7.82, 5.53], [0.88, 4.65, 4.16], [1.0, 10.53, 8.5], [0.22, 3.54, 6.4], [10.05, 10.9, 6.77], [5.7, 2.18, 7.89], [3.42, 9.92, 6.57], [7.21, 8.26, 6.21], [7.7, 5.4, 5.38], [6.56, 2.17, 1.57], [0.98, 8.75, 11.11], [8.11, 10.85, 1.4], [2.34, 4.17, 2.1], [5.27, 6.7, 9.99], [5.41, 0.33, 3.5], [3.59, 2.28, 6.64], [7.99, 3.02, 7.17], [3.64, 4.23, 8.99], [5.48, 9.2, 7.74], [3.54, 4.71, 6.71], [8.62, 10.81, 8.63], [1.94, 6.1, 5.67], [2.91, 0.54, 5.19], [10.06, 5.3, 7.28], [1.65, 2.3, 8.08], [7.89, 1.4, 10.63], [9.25, 3.91, 9.75], [9.96, 8.4, 8.0], [6.3, 11.31, 8.71], [7.12, 9.24, 3.74], [4.61, 4.44, 1.7], [9.46, 0.01, 3.9], [10.74, 6.45, 4.86], [5.05, 6.62, 6.86], [0.97, 3.83, 10.56], [6.24, 3.86, 10.4], [1.97, 9.56, 2.63], [0.66, 1.96, 1.58]]}}, "density": {"method": "It's an input.", "g_per_cm3": 2.45}, "pressure": {"method": "The static pressure at that density, in r²SCAN+rVV10 by our DFT code.", "known_error": "It was within 1.5 GPa of VASP's in 19 films. It depends on the quench, and isn't a prediction of a deposited film's stress.", "gpa": -4.1}, "thermal_conductivity": {"method": "Calculated by the harmonic theory of Allen and Feldman, in r²SCAN+rVV10 without spin, by our plane-wave PAW DFT code. That relaxed the cell's atoms again at its volume, to 0.003 eV/Å, and found its force constants by perturbation theory, at 500 eV and the k-point (¼, ¼, ¼). They were interpolated to 4×4×4 wavevectors. The long-ranged forces of the Born charges are left out in this cell, where the filled and empty levels at that k-point, which may be a defect's, lie within 0.5 eV, and the levels there are smeared by 0.05 eV. A mode's diffusivity sums its couplings to the others by the heat flux, and we gave that sum's delta function a Gaussian's standard deviation of 1.5 meV, which is four spacings of the lower half of the modes. The modes have Bose–Einstein statistics, and the structure is frozen at every temperature. Anharmonicity, the long free paths of sound waves, any electrons' heat and a film's interfaces are left out.", "known_error": "It failed its check, and can read far too low. For 17 films of silicon nitride, silicon and carbon at room temperature, it gave a median 0.7 of the measured value, and 0.4 to 1.0 for eight in ten. It told them apart no better than one constant does. Hydrogenated silicon came out at a third of the measured value, and a bulk diamond-like carbon at under a tenth. Three carbon films read 0.8 to 1.5 at room temperature, and 0.4 to 0.9 at 100 K.", "cautions": ["Some of these results are doubtful; see the notes after them."], "at_300_k_w_per_m_k": 0.93, "along_x_y_and_z_at_300_k_w_per_m_k": [0.919, 1.09, 0.778], "by_temperature_w_per_m_k": {"100 K": 0.413, "150 K": 0.621, "200 K": 0.764, "250 K": 0.861, "300 K": 0.93, "400 K": 1.02, "500 K": 1.07, "600 K": 1.1}, "notes_on_the_results": {"cautions": ["In this cell, halving or doubling the Gaussian changes the value at 100 K by 10%."]}}, "notes_on_the_results": {"remarks": ["The cells that count have small voids, as 2% of their volume lies over 2.5 Å from any atom."]}, "run_times": ["r²SCAN+rVV10 relaxation, perturbation theory and Allen–Feldman sums in our DFT code (100 atoms): 609 s on 16 vCPUs (AMD EPYC)."]}